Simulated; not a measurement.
{"formula": "Cu15Nb2V3Se20", "space_group": "P-42m", "property": "relaxed structure and formation energy", "method": {"name": "r²SCAN", "program": "dft", "known_error": "On compounds other than oxides and halides in our tests, it missed measured formation enthalpies by 0.06 eV per atom and volumes by 1.6% on average. Its competing phases and elements may have used any of our builds. Put on one zero, their energies agreed within 0.13 meV per atom in nine of ten, but about one magnetic run in fifty ended in another state."}, "notes": ["A learned potential took the relaxation's first steps, and DFT finished it. No distortion of lower symmetry was looked for, except any that an order of spins or orbitals brings, so the crystal may be unstable against one.", "The hull is built from a list of measured and predicted phases of these elements, in the same method. Most of those were relaxed by a learned potential and then loosely by DFT, which in a few left the potential's cell as it was.", "In our tests the cohesive energies of 22 transition metals missed by 0.4 eV per atom on average, and a compound carries its elements' errors in proportion.", "A label such as Cu1 counts that element's sites, in the structure's order.", "The formation energy is relative to fcc Cu, bcc Nb, bcc V and trigonal Se.", "Our list of phases has no other structure of this formula, so none was compared.", "r²SCAN puts Cu's and Ag's filled d levels too high, so such a compound's gap is typically 0.6 to 1.1 eV too narrow, and can close."], "caution": "Some of these results are doubtful; see the notes after them.", "values": {"formation_energy_eV_per_atom": -0.588, "energy_above_hull_meV_per_atom": 0, "cohesive_energy_eV_per_atom": 3.98, "band_gap_eV": 1.02, "density_g_per_cm3": 5.39, "volume_Å3_per_atom": 22.11, "magnetic_order": "none", "dimensions_of_bonding": 3, "is_polar": false, "nearest_neighbours_Å": {"V–Se": 2.35, "Cu–Se": 2.4, "Nb–Se": 2.45}, "neighbours": {"Cu1 and Cu5": "4 Se at 2.44 Å and 2 Nb at 2.81 to 2.84 Å [CuSe₄ tetrahedron]", "Cu2, Cu4 and Cu6": "4 Se at 2.40 Å and 2 V at 2.78 to 2.81 Å [CuSe₄ tetrahedron]", "Cu3": "4 Se (2 at 2.40 and 2 at 2.45 Å), 1 V at 2.79 Å and 1 Nb at 2.83 Å [CuSe₄ tetrahedron]", "Nb": "4 Se at 2.45 Å and 6 Cu (4 at 2.81, 1 at 2.83 and 1 at 2.84 Å) [NbSe₄ tetrahedron]", "V1 and V2": "4 Se at 2.35 Å and 6 Cu at 2.78 to 2.81 Å [VSe₄ tetrahedron]", "Se1, Se2 and Se3": "1 V at 2.35 Å and 3 Cu at 2.40 Å", "Se4 and Se5": "3 Cu at 2.44 to 2.45 Å and 1 Nb at 2.45 Å"}, "shortest_distances_of_other_pairs_Å": {"Cu–Cu": 3.95}, "lowest_mixture_of_other_formulas": [{"formula": "Cu6NbVSe8", "space_group": "P-42m", "share_of_atoms": 0.8, "formation_energy_eV_per_atom": -0.592, "structure_is_from": "the Materials Project"}, {"formula": "Cu3VSe4", "space_group": "P-43m", "share_of_atoms": 0.2, "formation_energy_eV_per_atom": -0.576, "structure_is_from": "the Materials Project"}], "energy_above_that_mixture_meV_per_atom": 0}, "structure": {"cell": {"a": 5.615, "c": 28.05}, "sites": [["Cu", "1a", 0, 0, 0], ["Cu", "2f", 0.5, 0, 0.5], ["Cu", "2g", 0, 0, 0.2023], ["Cu", "2g", 0, 0, 0.4008], ["Cu", "4m", 0, 0.5, 0.1012], ["Cu", "4m", 0, 0.5, 0.3016], ["Nb", "2g", 0, 0, 0.1013], ["V", "1c", 0, 0, 0.5], ["V", "2g", 0, 0, 0.3016], ["Se", "4n", 0.2416, 0.2416, 0.2535], ["Se", "4n", 0.2419, 0.2419, 0.4519], ["Se", "4n", 0.2419, 0.2419, 0.6503], ["Se", "4n", 0.2508, 0.2508, 0.0505], ["Se", "4n", 0.2513, 0.2513, 0.8482]], "relaxed_in": "r²SCAN", "before_relaxation": {"source": "a guess, made by putting other elements into another crystal's structure, and relaxing or resizing it with learned potentials", "space_group": "P-42m", "cell": {"a": 5.616, "c": 28.052}, "sites": [["Cu", "1a", 0, 0, 0], ["Cu", "2f", 0.5, 0, 0.5], ["Cu", "2g", 0, 0, 0.2031], ["Cu", "2g", 0, 0, 0.4012], ["Cu", "4m", 0, 0.5, 0.1016], ["Cu", "4m", 0, 0.5, 0.3018], ["Nb", "2g", 0, 0, 0.1017], ["V", "1c", 0, 0, 0.5], ["V", "2g", 0, 0, 0.3023], ["Se", "4n", 0.242, 0.242, 0.2539], ["Se", "4n", 0.2425, 0.2425, 0.452], ["Se", "4n", 0.2423, 0.2423, 0.6499], ["Se", "4n", 0.251, 0.251, 0.0507], ["Se", "4n", 0.2515, 0.2515, 0.8475]]}}, "notes_on_the_results": {"notes": ["Through their 4 Se, Cu1 and Cu5 each share edges with 2 Nb, and corners with 8 Cu (Cu–Se–Cu 109 to 110°). Through their 4 Se, Cu2, Cu4 and Cu6 each share edges with 2 V, and corners with 8 Cu (Cu–Se–Cu 111 to 112°). Through its 4 Se, Cu3 shares edges with 1 Nb and 1 V, and corners with 8 Cu (Cu–Se–Cu 109 to 111°). Through its 4 Se, Nb shares edges with 6 Cu. Through its 4 Se, each V shares edges with 6 Cu.", "The relaxed crystal is itself among the listed phases, one built by analogy with a form of Cu₁₅Nb₂V₃S₂₀.", "No moments survive from a start with parallel spins.", "Whether the band gap is direct is left open, since the calculated cell is nearly 5 copies of a smaller one, whose bands it folds together."]}, "run_times": {"relaxation_and_ground_state": ["The learned potential PET-OMat, first guess at the structure, which DFT may not use (40 atoms): 11 s on 4 vCPUs (AMD EPYC).", "r²SCAN single point, 2 runs (40 atoms): 44 s (50 k-points) and 45 s (16 k-points, spin-polarised) on 16 vCPUs (Intel Xeon).", "r²SCAN relaxation (40 atoms, 16 k-points, 4 steps): 28 s on 16 vCPUs (Intel Xeon).", "r²SCAN single point with band energies, 2 runs (40 atoms, 16 k-points): 46 s (bands at 25 k-points) and 56 s (bands at 20 k-points) on 16 vCPUs (Intel Xeon).", "Together these used 59 vCPU-minutes."]}}